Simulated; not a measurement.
{"property": "hyperfine couplings of a paramagnetic defect, as ESR and ENDOR would see them", "host": "zinc-blende GaAs", "formula": "GaAs", "defect": "a vacancy of As next to an interstitial H", "symbol": "v_As–H_i", "charge": 1, "spin_S": "1/2", "method": "Every coupling is calculated by DFT, and not measured, in the plane-wave PAW program VASP 6.6.1 (a patched build), with the tensors as in Szász, Hornos, Marsman and Gali (Phys. Rev. B 88, 075202). Each is under its method's name: the screened hybrid HSE06; DD-PBE0, an unscreened hybrid with a share of 1/ε∞ = 0.086 of exact exchange (with ε∞ from r²SCAN in our DFT code); the meta-GGA r²SCAN; or the GGA PBEsol. With less exact exchange a trapped carrier tends to spread further. The cell has 216 sites, on r²SCAN's lattice from our DFT code, with one mean-value k-point, a cutoff of 400 eV and the PAW files As_GW, Ga_GW and H. The starting structure and the spin came from an earlier search over sites, shapes and spins, in r²SCAN and HSE06 in our DFT code. HSE06 relaxed it at that spin, aiming at forces under 0.05 eV/Å. Each method was then made self-consistent at that one structure and spin, from HSE06's orbitals. To show the one k-point's error, which is probably smaller in the hybrids, PBEsol was also run on a 2×2×2 Monkhorst–Pack mesh. It leaves out the frozen core's polarisation at As and Ga. No quadrupole coupling is given for Ga, as the field gradient there depends too much on the PAW file or on spin–orbit coupling. The calculation is scalar-relativistic, with no spin–orbit coupling, and so has no g shift and no orbital term. It has no vibrations either. Nuclear spins, moments and abundances are from EasySpin's table, after Stone (IAEA INDC(NDS)-0658 and 0650).", "lab_check": "For nuclei other than transition-metal guests' own, the method passed its check against 73 measured couplings of 45 centres: HSE06's median error in a coupling's size was 7%, with 65 within 30%. DD-PBE0's was 7%, r²SCAN's 10% and PBEsol's 19%. HSE06's median error in 16 measured quadrupole couplings' sizes was 8%, and 58 of 71 centres had the point group of their source's model. Signs weren't checked, and many of the measured values were read from abstracts or from others' tables. Another 8 measured centres have no finished calculation.", "known_error": "In tests in HSE06 on a few centres, the largest coupling of the atom with the most spin changed by up to 7% in a cell twice as large (5 centres, in SiC, AlN, Si₃N₄ and HfO₂), by up to 3% with a higher cutoff and finer grids (9 centres), and by under 1% when relaxed further (10). In the first two of those tests, weaker couplings changed by up to 11% and 6%. All of those were at the Γ point. For five more centres in smaller cells of InGaZnO₄, In₂O₃ and ZnO, three of them at a mean-value point, the higher cutoff and finer grids changed none by over 4%. In narrower gaps the spin reaches further, and the errors are larger: for Se⁺ in Si, in PBEsol, 512 sites on a mesh changed the nearest Si's coupling by about 20%, and a weaker one by over a factor of two. Each PAW file was tested on a few small radicals or free ions, against all-electron X2C in PySCF in the same functional, with the coupling's operator by our own code. Each isotope below has VASP's error in a for the worst test with s-like spin, and for the worst with pure p or d spin, whose a comes from polarisation alone, where there was such a test. Those errors are percentages of the all-electron HSE06 value, and a positive one lies on the side away from zero. With p or d spin, much of r²SCAN's and PBEsol's difference from HSE06 in a is this error in the core's treatment, so b and the atoms' spins compare the functionals more fairly. The field gradients weren't tested in that way. Quadrupole couplings of B, Zn, Ga, Ge and In may be somewhat off. Searching 61 defects again, with three times the random moves, found a lower state at 7 of their 183 stable charges (4%).", "definitions": "Couplings are for H = S·A·I, with the state's whole spin S, and include the sign of the isotope's magnetic moment. The isotropic part a is the contact term. The axial part b is half of the dipolar principal value of largest size, so an axial tensor has a + 2b along its axis and a − b across it. At g = 2, 28.0 MHz splits a line by 1 mT. Vzz is the electric field gradient's principal value of largest size, and η is |Vxx − Vyy|/|Vzz|. In the methods other than HSE06, b and Vzz are from the principal values whose axes lie nearest to HSE06's. An atom's spin is the net spin, in electrons, of all the space that is nearer to it than to any other atom, so a vacancy's is shared among its neighbours. The parts by angular momentum are those within its PAW sphere, which misses much of a diffuse orbital and can take in some of a neighbour's. Places are in Å from the defect's middle. They and the axes are in the Cartesian frame of the primitive cell below. A small v is a vacancy.", "notes": ["In the search this charge was never the lowest, at any Fermi level in the gap, so it would be seen only out of equilibrium, as after light or irradiation."], "structure_in_HSE06": {"in_words": "One H lies between the sites, with 1 Ga at 1.60 Å. A 4-fold site of As is empty, 0.83 Å from the H.", "atoms_as_element_x_y_z_spin": ["H 0.25 -0.25 0.22 0.10", "Ga 1.16 -1.16 1.16 0.03", "Ga -1.63 1.62 1.08 0.36", "Ga 1.36 1.89 -1.82 0.05", "Ga -1.90 -1.37 -1.83 0.05", "As 2.60 -2.60 -0.20 0.01", "As 2.58 0.22 2.61 0.00", "As -0.23 -2.58 2.61 0.00"]}, "spin_on_all_atoms_by_element": {"HSE06": {"As": 0.28, "Ga": 0.62, "H": 0.1}, "DD-PBE0": {"As": 0.3, "Ga": 0.61, "H": 0.09}, "r²SCAN": {"As": 0.29, "Ga": 0.62, "H": 0.09}, "PBEsol": {"As": 0.31, "Ga": 0.6, "H": 0.09}, "PBEsol on the mesh": {"As": 0.33, "Ga": 0.58, "H": 0.09}}, "isotopes": {"¹H": {"I": "1/2", "γ/2π_MHz/T": 42.577, "natural_abundance_percent": 99.9885, "tests_on_radicals": {"with s-like spin": {"all_electron_a_in_HSE06_MHz": 1440, "VASP's_error_percent": {"HSE06": 0, "r²SCAN": 1, "PBEsol": 0}}}}, "⁶⁹Ga": {"I": "3/2", "γ/2π_MHz/T": 10.248, "Q_barn": 0.171, "natural_abundance_percent": 60.108, "tests_on_radicals": {"with s-like spin": {"all_electron_a_in_HSE06_MHz": 1783, "VASP's_error_percent": {"HSE06": 1, "r²SCAN": -4, "PBEsol": 1}}, "with pure p spin": {"all_electron_a_in_HSE06_MHz": -310, "VASP's_error_percent": {"HSE06": 6, "r²SCAN": 39, "PBEsol": 2}}, "VASP's_error_in_b_in_HSE06_percent": 3}}, "⁷⁵As": {"I": "3/2", "γ/2π_MHz/T": 7.315, "Q_barn": 0.314, "natural_abundance_percent": 100.0, "tests_on_radicals": {"with s-like spin": {"all_electron_a_in_HSE06_MHz": 1127, "VASP's_error_percent": {"HSE06": 2, "r²SCAN": -3, "PBEsol": 3}}, "with pure p spin": {"all_electron_a_in_HSE06_MHz": -25.0, "VASP's_error_percent": {"HSE06": 43, "r²SCAN": 218, "PBEsol": -30}}, "VASP's_error_in_b_in_HSE06_percent": 1}}}, "about_the_shells": "No symmetry was imposed on the runs. The approximate point group has those of the crystal's operations that keep the nearby atoms within 0.07 Å (0.2 Å in a flexible network, if its bonds match), and the main spins and their couplings within 15%, in HSE06 or on a mesh if one was run. Spins and tensors are averaged over it, since the supercell and its k-point often have less symmetry than the defect. Where they split like nuclei by more than that, the group found is too low. A shell is the nuclei of one element that lie about as far from the defect's middle and whose principal values match within about 5% of the largest, by symmetry or by chance. Its values are their mean, and its place, neighbours and axis are those of one of them. Only the defect's own atoms, those with the most spin and the most strongly coupled are given, and none that lies nearly as close to the defect's image in the next cell. The values are for one frozen structure, whose spin can be gathered on fewer atoms than ESR finds. A real centre that hops or tunnels between like distortions shows their average, and one on another of the host's sites may differ.", "approximate_point_group": "Cs", "shells": [{"nucleus": "¹H", "count": 1, "role": "the defect's own", "place_Å": "0.25 -0.25 0.22", "from_the_nearest_atom_with_the_most_spin_Å": 2.79, "neighbours": "1 Ga at 1.60 Å", "spin_on_each_atom": {"HSE06": 0.096, "DD-PBE0": 0.091, "r²SCAN": 0.09, "PBEsol": 0.089, "PBEsol on the mesh": 0.089}, "spin_in_its_sphere_in_HSE06": {"s": 0.005, "p": 0.002}, "isotropic_a_MHz": {"HSE06": 19.5, "DD-PBE0": 23.1, "r²SCAN": 25.9, "PBEsol": 26.8, "PBEsol on the mesh": 32.1}, "axial_b_MHz": {"HSE06": 5.41, "DD-PBE0": 4.83, "r²SCAN": 5.24, "PBEsol": 4.33, "PBEsol on the mesh": 4.36}, "principal_values_in_HSE06_MHz": [30.3, 14.6, 13.6], "axis_of_b_in_HSE06": "0.70 -0.70 0.18"}, {"nucleus": "⁶⁹Ga", "count": 1, "role": "the one with the most spin in HSE06", "place_Å": "-1.63 1.62 1.08", "neighbours": "3 As at 2.46 to 2.48 Å and 1 H at 2.79 Å", "spin_on_each_atom": {"HSE06": 0.365, "DD-PBE0": 0.318, "r²SCAN": 0.352, "PBEsol": 0.277, "PBEsol on the mesh": 0.299}, "spin_in_its_sphere_in_HSE06": {"s": 0.104, "p": 0.176}, "isotropic_a_MHz": {"HSE06": 1626, "DD-PBE0": 1374, "r²SCAN": 1547, "PBEsol": 1153, "PBEsol on the mesh": 1333}, "axial_b_MHz": {"HSE06": 71.6, "DD-PBE0": 63.0, "r²SCAN": 72.1, "PBEsol": 54.1, "PBEsol on the mesh": 58.0}, "principal_values_in_HSE06_MHz": [1769, 1556, 1552], "axis_of_b_in_HSE06": "-0.56 0.56 0.62"}, {"nucleus": "⁶⁹Ga", "count": 1, "place_Å": "1.16 -1.16 1.16", "from_the_nearest_atom_with_the_most_spin_Å": 3.94, "neighbours": "1 H at 1.60 Å and 3 As at 2.45 to 2.46 Å", "spin_on_each_atom": {"HSE06": 0.028, "DD-PBE0": 0.029, "r²SCAN": 0.028, "PBEsol": 0.03, "PBEsol on the mesh": 0.026}, "spin_in_its_sphere_in_HSE06": {"s": 0.025, "p": 0.028, "d": 0.002}, "isotropic_a_MHz": {"HSE06": 382, "DD-PBE0": 400, "r²SCAN": 388, "PBEsol": 421, "PBEsol on the mesh": 344}, "axial_b_MHz": {"HSE06": 12.4, "DD-PBE0": 11.6, "r²SCAN": 13.1, "PBEsol": 10.9, "PBEsol on the mesh": 11.4}, "principal_values_in_HSE06_MHz": [407, 371, 369], "axis_of_b_in_HSE06": "0.54 -0.54 0.64"}, {"nucleus": "⁷⁵As", "count": 1, "place_Å": "-3.10 3.10 -0.23", "from_the_nearest_atom_with_the_most_spin_Å": 2.46, "neighbours": "4 Ga at 2.44 to 2.46 Å", "spin_on_each_atom": {"HSE06": 0.072, "DD-PBE0": 0.069, "r²SCAN": 0.071, "PBEsol": 0.063, "PBEsol on the mesh": 0.07}, "spin_in_its_sphere_in_HSE06": {"s": 0.006, "p": 0.03, "d": 0.002}, "isotropic_a_MHz": {"HSE06": 120, "DD-PBE0": 99.2, "r²SCAN": 120, "PBEsol": 83.7, "PBEsol on the mesh": 95.2}, "axial_b_MHz": {"HSE06": 22.5, "DD-PBE0": 21.4, "r²SCAN": 22.9, "PBEsol": 19.4, "PBEsol on the mesh": 21.8}, "principal_values_in_HSE06_MHz": [165, 99.9, 95.0], "axis_of_b_in_HSE06": "0.63 -0.63 0.46", "quadrupole_coupling_eQVzz/h_MHz": {"PBEsol": 23.9, "PBEsol on the mesh": 18.3}, "η_in_HSE06": 0.79}, {"nucleus": "⁶⁹Ga", "count": 1, "place_Å": "-4.52 4.51 1.21", "from_the_nearest_atom_with_the_most_spin_Å": 4.08, "neighbours": "4 As at 2.45 to 2.46 Å", "spin_on_each_atom": {"HSE06": 0.027, "DD-PBE0": 0.026, "r²SCAN": 0.027, "PBEsol": 0.024, "PBEsol on the mesh": 0.025}, "spin_in_its_sphere_in_HSE06": {"s": 0.007, "p": 0.013, "d": 0.003}, "isotropic_a_MHz": {"HSE06": 108, "DD-PBE0": 99.0, "r²SCAN": 105, "PBEsol": 87.7, "PBEsol on the mesh": 97.9}, "axial_b_MHz": {"HSE06": 6.63, "DD-PBE0": 6.16, "r²SCAN": 6.95, "PBEsol": 5.55, "PBEsol on the mesh": 5.62}, "principal_values_in_HSE06_MHz": [121, 102, 100.0], "axis_of_b_in_HSE06": "-0.46 0.46 0.76"}, {"nucleus": "⁶⁹Ga", "count": 2, "place_Å": "-1.66 4.48 4.01", "from_the_nearest_atom_with_the_most_spin_Å": 4.09, "neighbours": "4 As at 2.45 to 2.47 Å", "spin_on_each_atom": {"HSE06": 0.02, "DD-PBE0": 0.019, "r²SCAN": 0.019, "PBEsol": 0.018, "PBEsol on the mesh": 0.019}, "spin_in_its_sphere_in_HSE06": {"s": 0.006, "p": 0.009, "d": 0.002}, "isotropic_a_MHz": {"HSE06": 92.9, "DD-PBE0": 88.8, "r²SCAN": 92.9, "PBEsol": 83.0, "PBEsol on the mesh": 88.0}, "axial_b_MHz": {"HSE06": 4.6, "DD-PBE0": 4.19, "r²SCAN": 4.89, "PBEsol": 3.67, "PBEsol on the mesh": 4.16}, "principal_values_in_HSE06_MHz": [102, 89.1, 87.5], "axis_of_b_in_HSE06": "0.76 -0.47 -0.45"}, {"nucleus": "⁷⁵As", "count": 2, "place_Å": "-3.04 0.25 2.58", "from_the_nearest_atom_with_the_most_spin_Å": 2.48, "neighbours": "4 Ga at 2.44 to 2.48 Å", "spin_on_each_atom": {"HSE06": 0.04, "DD-PBE0": 0.037, "r²SCAN": 0.038, "PBEsol": 0.033, "PBEsol on the mesh": 0.038}, "spin_in_its_sphere_in_HSE06": {"s": 0.003, "p": 0.015, "d": 0.002}, "isotropic_a_MHz": {"HSE06": 68.6, "DD-PBE0": 57.4, "r²SCAN": 71.2, "PBEsol": 48.7, "PBEsol on the mesh": 55.8}, "axial_b_MHz": {"HSE06": 11.6, "DD-PBE0": 10.8, "r²SCAN": 11.6, "PBEsol": 9.32, "PBEsol on the mesh": 10.6}, "principal_values_in_HSE06_MHz": [91.7, 59.0, 55.1], "axis_of_b_in_HSE06": "-0.63 -0.43 0.64", "quadrupole_coupling_eQVzz/h_MHz": {"HSE06": 21.4, "DD-PBE0": 24.5, "r²SCAN": 22.5, "PBEsol": 26.8, "PBEsol on the mesh": 23.8}, "η_in_HSE06": 0.6}, {"nucleus": "⁷⁵As", "count": 1, "caution": "Some of these results are doubtful; see the notes after them.", "place_Å": "-5.93 5.92 -0.22", "from_the_nearest_atom_with_the_most_spin_Å": 6.22, "neighbours": "4 Ga at 2.45 Å", "spin_on_each_atom": {"HSE06": 0.017, "DD-PBE0": 0.017, "r²SCAN": 0.018, "PBEsol": 0.016, "PBEsol on the mesh": 0.02}, "spin_in_its_sphere_in_HSE06": {"s": 0.002, "p": 0.007}, "isotropic_a_MHz": {"HSE06": 53.5, "DD-PBE0": 53.7, "r²SCAN": 55.5, "PBEsol": 54.7, "PBEsol on the mesh": 51.8}, "axial_b_MHz": {"HSE06": 5.4, "DD-PBE0": 5.25, "r²SCAN": 5.78, "PBEsol": 4.81, "PBEsol on the mesh": 6.52}, "principal_values_in_HSE06_MHz": [64.2, 48.7, 47.4], "axis_of_b_in_HSE06": "0.59 -0.59 0.54", "quadrupole_coupling_eQVzz/h_MHz": {"HSE06": 5.98, "DD-PBE0": 8.09, "r²SCAN": 6.62, "PBEsol": 10.2, "PBEsol on the mesh": 1.78}, "η_in_HSE06": 0.44, "notes_on_the_results": {"caution": ["Between the one k-point and the mesh, PBEsol differs by over a third in this shell's quadrupole coupling, so every method is rough there."]}}], "agreement_between_methods": {"about": "Each is against HSE06. The overlap is 1 − Σ|s − s′|/Σ(|s| + |s′|) over all atoms, and is 1 where their spins are the same. The counts and the mean are over the shells above that have a principal value of 5 MHz or more in HSE06, and the mean is of the changes' sizes, in the principal value whose axis lies nearest to that of HSE06's largest.", "DD-PBE0": {"overlap_of_the_atoms'_spins": 0.94, "shells_with_the_same_sign_of_a": "8 of 8", "same_strongest_shell": true, "mean_change_in_the_largest_principal_value_percent": 9}, "r²SCAN": {"overlap_of_the_atoms'_spins": 0.97, "shells_with_the_same_sign_of_a": "8 of 8", "same_strongest_shell": true, "mean_change_in_the_largest_principal_value_percent": 5}, "PBEsol": {"overlap_of_the_atoms'_spins": 0.87, "shells_with_the_same_sign_of_a": "8 of 8", "same_strongest_shell": true, "mean_change_in_the_largest_principal_value_percent": 17}}, "host_crystal": {"space_group": "F-43m", "primitive_cell_Å": ["2.8340 -2.8341 0.0000", "-2.8340 0.0000 -2.8340", "2.8340 2.8341 0.0000"], "supercell_matrix": [[3, 6, 3], [3, 0, 3], [3, 0, -3]], "nearest_image_Å": 17}, "run_times": ["a rough start in PBEsol or PBEsol+U, an HSE06 relaxation, and the couplings in HSE06 and then in the three other methods, and in PBEsol on a mesh, in VASP (216 atoms): 7,520 s on 32 vCPUs (Intel Xeon)."]}